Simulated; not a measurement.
{"kind": "a ferroelectric domain wall's energy and its barrier to moving", "material": "MgTe", "phase": "wurtzite (P6₃mc), whose non-polar parent has flat hexagonal layers. That phase is assumed, and needn't be the stable one, nor switch in practice", "condition": "a bulk crystal strained across its polar axis, by −3% in both directions, with c relaxed, as in a film", "wall": "180° wall on (21-30), an IDB* with a kink every 2½ cells, whose step moves those kinks", "method": "Plane-wave PAW DFT at 0 K, with no applied field and no zero-point energy, in our DFT code, whose builds are named with the runs below. The main method is r²SCAN+rVV10, on whose forces the structures were relaxed. The periodic cell has 108 sites and two walls, and is 39 Å long. Its first two vectors are the single domain's, and its third was free, under that domain's own stress, so that the energies are enthalpies. The two domains were joined at a plane and relaxed, from 3 starts. The learned potential PET-MAD then relaxed 15 shaken or shifted copies of one wall, and DFT tried 1 of the other forms that it found. The step is a climbing elastic band of 7 images, on which one wall moves by 1.45 Å to its next like place, everywhere at once. PET-MAD relaxed 4 starting paths, and DFT 2 of them, with steps that the potential proposed. All that was done again in r²SCAN and PBEsol, each from its own relaxed crystal. The values in LDA and HSE06 are single points on the main method's structures, stretched to each one's own lattice, which tend to agree better than separate relaxations would. Our DFT code's energies are on a 3×2×1 k-mesh through Γ, where the relaxations had it shifted, at a cutoff of 300 eV. Its search for lower electronic states was on for each of those points, which were closed shells, without spin. A real wall moves far more easily, by small nuclei and with the help of heat.", "numerical_checks": "In a few early wurtzites and PbTiO₃, VASP's wall energies and barriers on the same structures lay within 3% of these. In 19 walls a search three times as wide changed no energy by over 0.1%, and lowered no barrier by over 3.4 mJ/m² (7%). In short cells of 17 wurtzites and PbTiO₃ the RPA's wall energies lay 3 to 14% over r²SCAN's, and its barriers within 9%. In AgI, CuI and CuBr its energies were 25 to 290% higher, and its barriers up to 41%. In nine fluorites its energies lay within 3%, but for the Pbca wall's, which were about 10 mJ/m² (35 to 71%) lower, and its barriers were up to 54% higher. In longer cells GaN's values moved by under 1%, and the energy and barrier of PbTiO₃'s 90° wall by 1.5 and 11%.", "series": ["The 180° wall on (21-30), an IDB* with a kink every 2½ cells, whose step moves those kinks, in bulk MgTe that is strained across its polar axis, changing the biaxial strain"], "lab_check": "No measured barrier or binding energy was found, nor any directly measured wall energy, so those are unchecked. The main method met five of six marks on walls' structure and gap, which were set beforehand. At GaN's (10-10) wall one domain's Ga layers lie 7.5 pm along c from the other's N layers, against a measured 8 ± 1 (7% less), and the wall expands by 4.7 pm, against 0 ± 4, which is the miss (1.7% of the planes' spacing; Labat et al., doi:10.1021/acsnano.5b03857). That plane is lower than (11-20), as is seen. The gap there is unchanged within 0.4%, where luminescence suggests a fall of 0.55% (arXiv:1607.04036). That met its mark only barely, so small changes of a gap shouldn't be trusted. In GaN with 31% Sc, the steps between facing columns are 2% larger for the metals, and 15% smaller for N, than those imaged in a film that its authors modelled at that share (arXiv:2312.08645).", "wall_energy_mJ_per_m2": {"r²SCAN+rVV10": 108.2, "r²SCAN": 97.4, "PBEsol": 94.9, "LDA": 105.5, "HSE06": 93.4}, "barrier_to_one_step_mJ_per_m2": {"r²SCAN+rVV10": 70.9, "r²SCAN": 70.2, "PBEsol": 66.1, "LDA": 69.8, "HSE06": 68.2}, "agreement": "The methods agree on the sign of the wall's energy, and span 14% of the largest value. The methods agree on the sign of the barrier, and span 7% of the largest value.", "frame": "The wall lies in the xy plane, with the domain A above it and B below, and a step moves it upwards, so that B grows. From the non-polar parent, A's cations are shifted against its anions towards +x, and B's towards −x, and at a 90° wall both towards +z as well. A row is a line of atoms along x.", "in_r²SCAN+rVV10": {"single_domain": {"lattice_Å": {"a": 4.421, "c": 7.617}, "tensile_stress_GPa": {"a": -2.1, "c": 0.0}, "change_of_polarisation_as_the_wall_passes_by_Berry_phases_µC_per_cm2": 96.2}, "expansion_across_the_wall_pm": 10, "offset_of_A's_cation_lattice_from_B's_along_x_and_y_pm": [150, -1], "rows_across_the_wall": {"columns": "element, height above the wall (Å), shift along x (Å) from the middle of its three anions in the basal plane and the two along c", "rows": ["Mg -8.2 -1.028", "Mg -7.7 -1.028", "Mg -6.8 -1.028", "Mg -6.3 -1.033", "Mg -5.3 -1.031", "Mg -4.8 -1.034", "Mg -3.9 -1.024", "Mg -3.4 -1.026", "Mg -2.4 -1.015", "Mg -1.9 -0.943", "Mg -1.0 -0.923", "Mg -0.5 -0.935", "Mg 0.5 0.935", "Mg 1.0 0.923", "Mg 1.9 0.943", "Mg 2.4 1.015", "Mg 3.4 1.026", "Mg 3.9 1.023", "Mg 4.8 1.034", "Mg 5.3 1.031", "Mg 6.3 1.033", "Mg 6.8 1.027", "Mg 7.7 1.029", "Mg 8.2 1.028"]}, "bonds_and_charges": {"about": "An ion's neighbours are the counter-ions within 1.27 times the mean of its three shortest bonds.", "in_a_domain": {"Mg": {"ions_by_number_of_neighbours": {"4": 2}, "shortest_mean_longest_bond_Å": [2.751, 2.759, 2.781], "least_and_most_Bader_charge": [1.61, 1.61]}, "Te": {"least_and_most_Bader_charge": [-1.61, -1.61]}}, "within_2.9_Å_of_the_wall": {"Mg": {"ions_by_number_of_neighbours": {"4": 8}, "shortest_mean_longest_bond_Å": [2.727, 2.753, 2.791], "least_and_most_Bader_charge": [1.61, 1.61]}, "Te": {"least_and_most_Bader_charge": [-1.61, -1.61]}}, "the_same_at_the_top_of_the_step": {"Mg": {"ions_by_number_of_neighbours": {"3": 1, "4": 7}, "shortest_mean_longest_bond_Å": [2.691, 2.747, 2.821], "least_and_most_Bader_charge": [1.6, 1.61]}, "Te": {"least_and_most_Bader_charge": [-1.62, -1.58]}}}, "step": {"wall's_area_in_the_cell_Å2": 89.1, "images'_energies_meV": [0, 170, 393, 258, 126, 259, 393, 168, 0], "share_of_the_step's_dipole_by_formal_charges": [0.0, 0.09, 0.26, 0.4, 0.5, 0.6, 0.74, 0.91, 1.0], "furthest_move": "Mg, by 1.53 Å", "order": "The cell's 2 moving rows go one after another.", "field_that_would_tilt_every_image_below_the_start_to_first_order_MV_per_cm": 24.0}}, "in_r²SCAN": {"lattice_Å": {"a": 4.439, "c": 7.637}, "tensile_stress_GPa": {"a": -2.1, "c": 0.0}, "change_of_polarisation_as_the_wall_passes_by_Berry_phases_µC_per_cm2": 95.0}, "in_PBEsol": {"lattice_Å": {"a": 4.424, "c": 7.613}, "tensile_stress_GPa": {"a": -1.9, "c": 0.0}, "change_of_polarisation_as_the_wall_passes_by_Berry_phases_µC_per_cm2": 95.7}, "band_edges": {"about": "On the k-mesh, with the potentials lined up in the middles of the domains.", "r²SCAN+rVV10": {"gap_of_a_single_domain_eV": 3.091, "gap_of_the_cell_with_walls_eV": 3.132, "shifts_of_its_valence_and_conduction_edges_eV": [0.0, 0.04]}, "HSE06": {"gap_of_a_single_domain_eV": 3.27, "gap_of_the_cell_with_walls_eV": 3.312, "shifts_of_its_valence_and_conduction_edges_eV": [0.0, 0.04]}}, "structure_in_r²SCAN+rVV10": {"about": "The atoms within 5.5 Å of the plane where the domains were joined, in Å.", "cell": [[7.617, 0.0, 0.0], [0.0, 11.697, 0.0], [0.0, 4.155, 39.266]], "atoms": ["Mg -0.837 7.545 -5.353", "Te 4.000 7.514 -5.359", "Mg 2.967 10.018 -4.873", "Te 0.188 10.046 -4.838", "Mg -0.829 3.386 -3.902", "Te 4.017 3.339 -3.935", "Mg 2.981 5.827 -3.434", "Te 0.209 5.879 -3.426", "Mg -0.831 10.888 -2.415", "Te 4.016 10.841 -2.464", "Mg 2.943 1.633 -2.083", "Te 0.155 1.701 -1.982", "Mg -0.850 6.755 -1.054", "Te 3.978 6.671 -1.028", "Mg 2.948 9.157 -0.582", "Te 0.163 9.223 -0.488", "Mg 0.686 2.538 0.588", "Te 3.470 2.472 0.493", "Mg 4.483 4.941 1.053", "Te -0.345 5.025 1.027", "Mg 0.690 10.063 2.088", "Te 3.478 9.994 1.988", "Mg 4.464 0.807 2.420", "Te -0.383 0.855 2.470", "Mg 0.653 5.870 3.433", "Te 3.424 5.818 3.425", "Mg 4.462 8.310 3.909", "Te -0.384 8.357 3.940", "Mg 0.665 1.677 4.879", "Te 3.445 1.649 4.844", "Mg 4.470 4.152 5.352", "Te -0.368 4.182 5.357"]}, "run_times": ["r²SCAN+rVV10 relaxation of the unit cell in our DFT code, with starts or steps proposed by the learned potential PET-MAD, and its Berry phases, 2 runs (4 atoms): 52 to 143 s each on 8 vCPUs (Intel Xeon).", "r²SCAN+rVV10 relaxations and elastic bands of a clean wall in our DFT code, with starts or steps proposed by the learned potential PET-MAD (108 atoms): 2,570 s on 16 vCPUs (Intel Xeon).", "r²SCAN+rVV10 single points in our DFT code, with a search for lower electronic states (108 atoms): 180 s on 16 vCPUs (Intel Xeon).", "LDA relaxation of the unit cell in our DFT code, with starts or steps proposed by the learned potential PET-MAD, and its Berry phases, 2 runs (4 atoms): 20 to 26 s each on 8 vCPUs (AMD EPYC).", "LDA single points in our DFT code, with a search for lower electronic states (108 atoms): 153 s on 16 vCPUs (Intel Xeon).", "HSE06 relaxation of the unit cell in our DFT code, with starts or steps proposed by the learned potential PET-MAD, 2 runs (4 atoms): 28 to 129 s each on 8 vCPUs (AMD EPYC, Intel Xeon).", "HSE06 single points in our DFT code, with a search for lower electronic states (108 atoms): 3,480 s on 16 vCPUs (Intel Xeon).", "r²SCAN relaxation of the unit cell in our DFT code, with starts or steps proposed by the learned potential PET-MAD, and its Berry phases, 2 runs (4 atoms): 20 to 26 s each on 8 vCPUs (AMD EPYC).", "r²SCAN relaxations and elastic bands of a clean wall in our DFT code, with starts or steps proposed by the learned potential PET-MAD (108 atoms): 1,788 s on 16 vCPUs (Intel Xeon).", "r²SCAN single points in our DFT code, with a search for lower electronic states (108 atoms): 79 s on 16 vCPUs (AMD EPYC).", "PBEsol relaxation of the unit cell in our DFT code, with starts or steps proposed by the learned potential PET-MAD, and its Berry phases, 2 runs (4 atoms): 16 to 46 s each on 8 vCPUs (AMD EPYC, Intel Xeon).", "PBEsol relaxations and elastic bands of a clean wall in our DFT code, with starts or steps proposed by the learned potential PET-MAD (108 atoms): 1,102 s on 16 vCPUs (AMD EPYC).", "PBEsol single points in our DFT code, with a search for lower electronic states (108 atoms): 68 s on 16 vCPUs (AMD EPYC)."]}